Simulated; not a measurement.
{"formula": "Ba3SbBO3", "space_group": "P6_3/mmc", "property": "infrared spectrum", "method": {"name": "r²SCAN+rVV10, from the harmonic vibrations at Γ and the Born charges, with the response to a field in r²SCAN", "program": "dft", "known_error": "In our tests of r²SCAN on 200 measured infrared and Raman lines of 41 crystals, half of the frequencies were within 1.6% and nine in ten within 7%, soft ones worst, but no intensity was compared with a measurement."}, "notes": ["Only a few kinds of bond are examined in naming a mode's motion, so it may also stretch others.", "The lines are at their harmonic, transverse frequencies. Stability away from Γ wasn't calculated. Intensities are areas, averaged over directions and for a mole of the formula as it's written. A relative one has the largest as 100, and is null where symmetry forbids the line. Brackets give the direction of the field that is absorbed. Only the main shares of the kinetic energy are given.", "The values leave out spin–orbit coupling.", "The remaining notes are on the crystal's structure and ground state.", "The gap in r²SCAN+rVV10 is typically 20 to 30% too narrow, by our tests."], "structure": {"cell": {"a": 5.571, "c": 14.535}, "sites": [["Ba", "2b", 0, 0, 0.25], ["Ba", "4f", "1/3", "2/3", 0.6094], ["Sb", "2a", 0, 0, 0], ["B", "2c", "1/3", "2/3", 0.25], ["O", "6h", 0.4774, 0.9548, 0.25]], "relaxed_in": "r²SCAN+rVV10", "starting_structure": "a calculated one, made by putting other elements into a structure from the Materials Project or the Crystallography Open Database and relaxing it with the learned potential PET-OMat"}, "values": {"infrared_active_lines": 9, "strongest_line_cm-1": 1189, "its_intensity_km_per_mol": 3644, "total_intensity_km_per_mol": 5861, "highest_polar_longitudinal_frequency_cm-1": 1230, "lines": [{"frequency_cm-1": 48, "symmetry": "E2g", "relative_intensity": null, "raman_active": true, "kinetic_energy": "Ba 86%"}, {"frequency_cm-1": 51, "symmetry": "E2u", "relative_intensity": null, "raman_active": false, "kinetic_energy": "Ba 54%, Sb 46%"}, {"frequency_cm-1": 65, "symmetry": "B1g", "relative_intensity": null, "raman_active": false, "kinetic_energy": "Ba 84%"}, {"frequency_cm-1": 84, "symmetry": "E1g", "relative_intensity": null, "raman_active": true, "kinetic_energy": "Ba 100%"}, {"frequency_cm-1": 86, "symmetry": "E1u (⊥ c)", "relative_intensity": 2, "raman_active": false, "kinetic_energy": "Sb 59%, Ba 35%"}, {"frequency_cm-1": 87, "symmetry": "A2u (∥ c)", "relative_intensity": 0, "raman_active": false, "kinetic_energy": "Ba 95%"}, {"frequency_cm-1": 92, "symmetry": "B2u", "relative_intensity": null, "raman_active": false, "kinetic_energy": "Sb 59%, Ba 41%"}, {"frequency_cm-1": 95, "symmetry": "B1g", "relative_intensity": null, "raman_active": false, "kinetic_energy": "Ba 100%"}, {"frequency_cm-1": 99, "symmetry": "E2u", "relative_intensity": null, "raman_active": false, "kinetic_energy": "Sb 53%, Ba 46%"}, {"frequency_cm-1": 102, "symmetry": "A2u (∥ c)", "relative_intensity": 6, "raman_active": false, "kinetic_energy": "Sb 71%, Ba 28%"}, {"frequency_cm-1": 107, "symmetry": "E2g", "relative_intensity": null, "raman_active": true, "kinetic_energy": "Ba 97%"}, {"frequency_cm-1": 109, "symmetry": "E1u (⊥ c)", "relative_intensity": 5, "raman_active": false, "kinetic_energy": "Ba 78%, Sb 20%"}, {"frequency_cm-1": 130, "symmetry": "A1g", "relative_intensity": null, "raman_active": true, "kinetic_energy": "Ba 100%"}, {"frequency_cm-1": 138, "symmetry": "B2u", "relative_intensity": null, "raman_active": false, "kinetic_energy": "Ba 59%, Sb 41%"}, {"frequency_cm-1": 185, "symmetry": "E2u", "relative_intensity": null, "raman_active": false, "kinetic_energy": "O 99%", "motion": "turns BO₃ groups"}, {"frequency_cm-1": 186, "symmetry": "E1g", "relative_intensity": null, "raman_active": true, "kinetic_energy": "O 100%", "motion": "turns BO₃ groups"}, {"frequency_cm-1": 189, "symmetry": "E1u (⊥ c)", "relative_intensity": 26, "raman_active": false, "kinetic_energy": "O 70%, Ba 17%", "motion": "shifts BO₃ groups"}, {"frequency_cm-1": 189, "symmetry": "E2g", "relative_intensity": null, "raman_active": true, "kinetic_energy": "O 70%, Ba 17%", "motion": "shifts BO₃ groups"}, {"frequency_cm-1": 190, "symmetry": "A2u (∥ c)", "relative_intensity": 12, "raman_active": false, "kinetic_energy": "O 70%, B 18%", "motion": "shifts BO₃ groups"}, {"frequency_cm-1": 195, "symmetry": "B1u", "relative_intensity": null, "raman_active": false, "kinetic_energy": "O 100%", "motion": "turns BO₃ groups"}, {"frequency_cm-1": 195, "symmetry": "A2g", "relative_intensity": null, "raman_active": false, "kinetic_energy": "O 100%", "motion": "turns BO₃ groups"}, {"frequency_cm-1": 255, "symmetry": "B1g", "relative_intensity": null, "raman_active": false, "kinetic_energy": "O 63%, B 20%, Ba 17%", "motion": "shifts BO₃ groups"}, {"frequency_cm-1": 568, "symmetry": "E1u (⊥ c)", "relative_intensity": 3, "raman_active": false, "kinetic_energy": "O 92%", "motion": "bends BO₃ groups"}, {"frequency_cm-1": 569, "symmetry": "E2g", "relative_intensity": null, "raman_active": true, "kinetic_energy": "O 92%", "motion": "bends BO₃ groups"}, {"frequency_cm-1": 727, "symmetry": "A2u (∥ c)", "relative_intensity": 7, "raman_active": false, "kinetic_energy": "B 79%, O 21%", "motion": "bends BO₃ groups"}, {"frequency_cm-1": 737, "symmetry": "B1g", "relative_intensity": null, "raman_active": false, "kinetic_energy": "B 76%, O 24%", "motion": "bends BO₃ groups"}, {"frequency_cm-1": 898, "symmetry": "B2u", "relative_intensity": null, "raman_active": false, "kinetic_energy": "O 100%", "motion": "stretches B–O symmetrically"}, {"frequency_cm-1": 898, "symmetry": "A1g", "relative_intensity": null, "raman_active": true, "kinetic_energy": "O 100%", "motion": "stretches B–O symmetrically"}, {"frequency_cm-1": 1189, "symmetry": "E1u (⊥ c)", "relative_intensity": 100, "raman_active": false, "kinetic_energy": "B 76%, O 24%", "motion": "stretches B–O antisymmetrically"}, {"frequency_cm-1": 1190, "symmetry": "E2g", "relative_intensity": null, "raman_active": true, "kinetic_energy": "B 76%, O 24%", "motion": "stretches B–O antisymmetrically"}]}, "ground_state": {"method": "r²SCAN+rVV10", "program": "dft", "energy_above_hull_meV_per_atom": 0, "magnetic_order": "none"}, "notes_on_the_results": {"notes": ["By symmetry, the optical modes are 2A1g + 2E1g + 5E2g, seen in Raman spectra alone; 4A2u + 5E1u, seen in infrared spectra alone; and A2g + 4B1g + B1u + 3B2u + 3E2u, seen in neither.", "The Born charges, as means over directions and each element's atoms, are 2.54 for Ba, −2.87 for Sb, 2.39 for B and −2.38 for O. A line's dipole needn't follow from the mean Born charges, since their principal values run from 0.48 to 3.34 for B and from −3.00 to −1.90 for O."]}, "run_times": {"this_property": ["r²SCAN+rVV10 finite-difference Γ-point phonons with their ground state (16 atoms, 50 k-points): 81 s on 16 vCPUs (Intel Xeon).", "r²SCAN DFPT permittivity and Born charges with their ground state (16 atoms, 50 k-points, further k-points of its own for the field's response): 1.9 min on 4 vCPUs (Intel Xeon 6975P-C).", "Together these used 29 vCPU-minutes."]}}